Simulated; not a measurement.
{"formula": "ZnGa2O4", "space_group": "Fd-3m", "property": "the elastic constants, and the bulk, shear and Young's moduli", "method": {"name": "small strains, starting from the crystal as relaxed in PBE+D3", "program": "our DFT code", "run_in": "PBE+D3", "as_run": ["Our DFT code strained the relaxed crystal, in PBE+D3."], "in_general": "The cell is strained slightly along each independent direction, its atoms are relaxed, and the elastic constants are read from the stresses, in the ground state's own method and magnetic order. The moduli are Hill's means for a dense polycrystal at 0 K. They say how a perfect crystal gives at first, and nothing of when it yields or breaks. Our DFT code, VASP or ABINIT gives the forces and stresses, and our own scripts fit the constants to them. Outside our DFT code they also relax the atoms, and they correct VASP's stress for its cutoff."}, "notes": ["Our DFT code strained the relaxed crystal, in PBE+D3."], "structure": {"origin_choice": 2, "cell": {"a": 8.395}, "sites": [["Zn", "8a", 0.125, 0.125, 0.125], ["Ga", "16d", 0.5, 0.5, 0.5], ["O", "32e", 0.2614, 0.2614, 0.2614]], "relaxed_in": "PBE+D3", "starting_structure": "a calculated one from the Materials Project"}, "values": {"bulk_modulus_in_GPa": 177, "shear_modulus_in_GPa": 79, "Young's_modulus_in_GPa": 206}, "notes_on_the_results": {"notes": ["Elastic constants in GPa (atoms relaxed under strains of about 1%): C₁₁ = 243, C₁₂ = 144, C₄₄ = 108.", "A polycrystal, by Hill's mean: bulk modulus 177 GPa, shear modulus 78.9 GPa, Young's modulus 206 GPa, Poisson's ratio 0.31."]}, "run_times": {"this_calculation": ["Our DFT code, PBE+D3 relaxation in a fixed cell for the elastic constants, 2 runs (14 atoms, 5×5×5 k-mesh): 24 s (4 steps) and 29 s (5 steps) on 4 vCPUs (Intel Xeon)."]}}